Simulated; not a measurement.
{"formula": "SrPdNpSe3", "space_group": "P2_1/m", "property": "magnetic ground state among collinear orders", "method": {"name": "r²SCAN+rVV10", "program": "dft", "known_error": "On compounds of Ce, Yb and the actinides in our tests, it told rightly whether a magnet has a net moment or is an antiferromagnet in 29 of 41, and gave moments to 30 of 43 that have no magnetic order."}, "notes": ["The moments are spins alone, and a site's is that within a sphere whose radius is about 0.4 of its atom's shortest bond.", "A label such as Se1 counts that element's sites, in the structure's order.", "The values with spin–orbit coupling rest on a further run, with no atom moved and the spins started along c. All the others leave it out. A small change in an actinide's spin doesn't show that the coupling matters little.", "The polarisation is averaged over about 0.1 eV.", "A partly filled 5f shell has several states in r²SCAN, and a calculation can end in one that is up to 0.1 eV per atom above the lowest, with another gap and another ranking of the magnetic orders. In our tests, r²SCAN's volumes for metals with moments on uranium, plutonium or americium ran from 6% too small to 15% too large.", "The moments on neptunium are the spins alone, without the orbital moment, which opposes the spin and is usually as large or larger. The real moments on neptunium, and their order, may be quite different, and in many such metals they vanish.", "DFT can miss strong correlation in the 5f bands of neptunium, so the real states at the Fermi level may be quite different.", "r²SCAN+rVV10 can give a metal moments that are too large, or that the real one lacks, and can choose the wrong order."], "caution": "Some of these results are doubtful; see the notes after them.", "values": {"magnetic_order": "ferromagnetic", "kind_of_order_is_decided_in_this_method": false, "net_moment_μB_per_formula_unit": 3.51, "magnetisation_T": 0.26, "site_moments_μB": {"Pd": -0.07, "Np": 3.43, "Se1": -0.04, "Se2": -0.07, "Se3": -0.05}, "spin_polarisation_at_fermi_level_percent": 54, "with_spin_orbit": {"sizes_of_spin_moments_μB": {"Np": 3.25}, "net_spin_moment_μB_per_formula_unit": 3.31}, "without_it_on_the_same_k_points": {"sizes_of_spin_moments_μB": {"Np": 3.42}, "net_spin_moment_μB_per_formula_unit": 3.43}, "list_of_orders_from_another_structure_or_filling": [{"order": "spins opposed in all of the Np–Np pairs at 4.14 Å, half at 4.35 Å, half at 7.12 Å and half at 7.26 Å", "energy_meV_per_magnetic_atom": -16.2}, {"order": "spins opposed in none of the Np–Np pairs at 4.14 Å, none at 4.35 Å, all at 7.12 Å and none at 7.26 Å", "energy_meV_per_magnetic_atom": -10.4}, {"order": "spins opposed in none of the Np–Np pairs at 4.14 Å, none at 4.35 Å, all at 7.12 Å and all at 7.26 Å", "energy_meV_per_magnetic_atom": -9.5}, {"order": "parallel spins", "energy_meV_per_magnetic_atom": 0}]}, "structure": {"cell": {"a": 8.496, "b": 4.141, "c": 9.16, "beta": 105.83}, "sites": [["Sr", "2e", 0.193, 0.25, 0.2343], ["Pd", "2e", 0.1016, 0.25, 0.5549], ["Np", "2e", 0.6838, 0.25, 0.1739], ["Se", "2e", 0.0952, 0.25, 0.8634], ["Se", "2e", 0.5633, 0.25, 0.8414], ["Se", "2e", 0.7502, 0.25, 0.489]], "relaxed_in": "r²SCAN+rVV10", "starting_structure": "a calculated one from the Alexandria database"}, "ground_state": {"method": "r²SCAN+rVV10", "program": "dft", "energy_above_hull_meV_per_atom": 42}, "notes_on_the_results": {"notes": ["By their coarse meshes of k-points, the list's energies can be several meV off.", "The runs in the list of orders had another structure, spin state or filling of the orbitals than the ground state, so their energies don't measure the coupling of its spins.", "The magnetic order is undecided, since an order that lay near or below parallel spins in rougher runs has no final run on this structure. The values are for the lowest that has one.", "This is the lowest state found from nine collinear starts. The list's distances and energies, per Np, are from rougher runs with fewer k-points, on the structure to which parallel spins first relaxed. With the two compared states relaxed and with the full k-points, the best other state lies 6.1 meV per Np higher. The list leaves out further states, from +7.8 up.", "Parallel spins gain 20 meV per Np by a distortion that changes the crystal's symmetry, to which an opposed order led. Much of that gain may come from another filling of the f orbitals, and not from the atoms' moves.", "A distortion to a lower symmetry strains the crystal by up to 0.3% and shifts atoms by up to 0.01 Å, which is averaged out in the structure that is given. Before that averaging, Np has 6 Se at 2.78 to 2.95 Å.", "Another order, which lay 9.5 meV per Np below parallel spins in the rougher runs, has no final run on this state's structure. So their lead may be smaller."]}}